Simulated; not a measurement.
{"formula": "Ru2Ir3", "space_group": "P2_1/m", "property": "Mössbauer parameters", "of": {"nucleus": "99Ru"}, "method": {"name": "r²SCAN", "program": "dft", "known_error": "In our tests its isomer shifts missed 11 measured ones by 0.06 mm/s on average, of a range of 1.9."}, "notes": ["The parameters are for atoms at rest. Velocities are for the γ ray of 89.4 keV. The coupling is eQVzz, for the excited level's tabulated quadrupole moment Q of +231 mb (Stone, IAEA, INDC(NDS)-0833, 2021). A site's number counts its element's sites in the structure's order.", "The isomer shift is against Ru metal, from the density at the nucleus by a straight line that is fitted to the measured shifts of 11 sites. Four of those are complex ions, which we calculated in salts of our own choice. We haven't compared this nucleus's calculated couplings with measured ones.", "Spin–orbit coupling is left out, which can move the gradients at and beside Ir. In our tests it moved some heavy elements' by next to nothing, and Bi's in Bi₂Se₃ by over half."], "caution": "The crystal's structure or ground state is in some doubt; see the notes after the results.", "structure": {"cell": {"a": 4.72, "b": 4.329, "c": 7.217, "beta": 109.13}, "sites": [["Ru", "2e", 0.1655, 0.25, 0.5002], ["Ru", "2e", 0.7654, 0.25, 0.6966], ["Ir", "2e", 0.3661, 0.25, 0.8973], ["Ir", "2e", 0.5672, 0.25, 0.3038], ["Ir", "2e", 0.9687, 0.25, 0.1016]], "relaxed_in": "r²SCAN", "starting_structure": "a calculated one from the Alexandria database"}, "values": {"sites": {"Ru1": {"isomer_shift_mm_per_s": -0.1, "quadrupole_coupling_mm_per_s": -0.06, "Vzz_1e21_V_per_m2": -0.83, "asymmetry": 0.21, "Vzz_axis": "at 54° to its shortest bond (to Ru)"}, "Ru2": {"isomer_shift_mm_per_s": -0.14, "quadrupole_coupling_mm_per_s": -0.05, "Vzz_1e21_V_per_m2": -0.63, "asymmetry": 0.58, "Vzz_axis": "at 66° to its shortest bond (to Ru)"}}, "mean_isomer_shift_mm_per_s": -0.12}, "ground_state": {"method": "r²SCAN", "program": "dft", "energy_above_hull_meV_per_atom": 29, "magnetic_order": "none"}, "notes_on_the_results": {"notes": ["By Löwdin's projections, Ru1's d orbitals hold 7.19 electrons, and dxy + dx²−y² − (dxz + dyz)/2 − dz² is −0.04, with z along the axis of Vzz; Ru2's d orbitals hold 7.21 electrons, and dxy + dx²−y² − (dxz + dyz)/2 − dz² is −0.04, with z along the axis of Vzz. These counts move charge from anions to cations, so they compare only between sites with like neighbours, and to about 0.03 electron. A positive imbalance makes Vzz more positive, but uneven p orbitals, which aren't counted, often outweigh it.", "The remaining notes are on the crystal's structure and ground state.", "Another structure of this formula, one from Alexandria in space group C2/c, lies 12 meV per atom below the crystal."]}, "run_times": {"this_property": ["r²SCAN single point with electric field gradients, 2 runs (10 atoms): 25 s (2,808 k-points) and 41 s (1,350 k-points) on 16 vCPUs.", "r²SCAN single point (10 atoms, 640 k-points): 28 s on 16 vCPUs (Intel Xeon).", "Together these used 25 vCPU-minutes."]}}